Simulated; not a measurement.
{"formula": "La4FeSb2S10", "space_group": "Pbcm", "property": "refractive index and optical absorption", "method": {"name": "r²SCAN by independent particles, moved to HSE06's gap, without excitons, local fields, phonons or spin–orbit coupling", "program": "dft", "known_error": "We have no test on magnets, and in our tests on 54 other crystals with direct gaps over 1.2 eV, it missed the refractive index measured below the gap by 3% on average."}, "notes": ["HSE06 can open a false gap in a magnetic chalcogenide, pnictide or intermetallic compound of V, Cr, Fe, Co or Ni that is really a metal, or make a real gap far too wide: in one of our tests three times the measured one.", "The onsets share the error of HSE06's gap. In our tests on 44 magnetic insulators of 3d metals, HSE06 missed the measured gap, mostly an edge of absorption, by 0.7 eV on average, and was usually too wide.", "The remaining notes are on the crystal's structure and ground state.", "r²SCAN can choose the wrong magnetic order, or give one to a crystal that really has none."], "caution": "Some of these results are doubtful; see the notes after them.", "structure": {"cell": {"a": 15.109, "b": 7.679, "c": 13.352}, "sites": [["La", "4c", 0.1245, 0.25, 0], ["La", "4c", 0.6256, 0.25, 0], ["La", "4d", 0.1907, 0.618, 0.25], ["La", "4d", 0.4376, 0.3773, 0.25], ["Fe", "4c", 0.3767, 0.25, 0], ["Sb", "4d", 0.0366, 0.9566, 0.25], ["Sb", "4d", 0.2841, 0.0455, 0.25], ["S", "4d", 0.1265, 0.2354, 0.25], ["S", "4d", 0.3739, 0.7598, 0.25], ["S", "8e", 0.0441, 0.5744, 0.1049], ["S", "8e", 0.2088, 0.588, 0.605], ["S", "8e", 0.2914, 0.0768, 0.6012], ["S", "8e", 0.4639, 0.0884, 0.1045]], "relaxed_in": "r²SCAN", "starting_structure": "a measured one from the Crystallography Open Database"}, "values": {"refractive_index_at_long_wavelengths": 2.7, "electronic_permittivity": 7.32, "refractive_index_at_589_nm": 3.01, "refractive_index_at_589_nm_by_polarisation": {"along a": 2.88, "along b": 2.84, "along c": 3.32}, "birefringence_at_long_wavelengths": 0.103, "birefringence_at_589_nm": 0.477, "abbe_number": null, "onset_of_direct_absorption_at_1_per_μm_eV": 2.03, "onset_above_band_gap_eV": 0.0, "onset_of_direct_absorption_at_10_per_μm_eV": 2.13, "direct_absorption_at_589_nm_per_μm": 9.3, "efficiency_of_an_ideal_solar_cell_0.5_μm_thick_by_direct_absorption_percent": 20.2}, "ground_state": {"method": "r²SCAN", "program": "dft", "energy_above_hull_meV_per_atom": 0, "magnetic_order": "antiferromagnetic"}, "notes_on_the_results": {"notes": ["Every transition is moved up by 1.64 eV, which makes the least direct gap 2.03 eV, as in HSE06. That is also its band gap.", "The transition across r²SCAN's least direct gap, at Γ, is weak: its Kane energy 2|p|²/m is 0.11 eV, as a mean over polarisations (0.00 along a, 0.00 along b and 0.34 along c). The first transition at that point whose mean Kane energy is 1 eV or more lies 2.13 eV higher.", "Some polarisation reaches 1 per μm at 2.03 eV, and at 2.52 eV all of them do, a spread of 0.49 eV. By axis, it is first reached at 2.52 eV along a, 2.30 eV along b and 2.03 eV along c. In between, the strongest absorption falls back to 1.6 per μm, at 2.51 eV.", "Up to 9 eV, the mean ε₂, smoothed by 0.1 eV, has peaks of 1.9 at 2.1 eV, 0.64 at 2.8 eV and 12 at 5.4 eV.", "Light of 589 nm lies above the direct gap, so the index there is the real part of a complex one, which we haven't tested and which can change fast with the wavelength. The mean index doesn't rise from 656 nm to 486, where it is 2.95 and 2.86, so it has no Abbe number.", "The mean indices, the absorption, its onsets and the efficiency are from n and k averaged over the three principal polarisations, whose permittivities are the eigenvalues of the complex tensor. The electronic permittivity is the mean of those eigenvalues in the static limit, and so needn't be the mean index squared. At 589 nm the three polarisations have indices of 2.84, 2.88 and 3.32, and coefficients 4πk/λ of 0.15, 0.01 and 28 per μm. Where the polarisations differ much, a real film or powder can be far from their mean, depending on its grains' size and orientation.", "Sunlight (AM1.5G) offers 13.9 mA/cm² above the band gap of 2.03 eV, of which a film 500 nm thick on a mirror, with no reflection at its front, absorbs 12.7. With only the radiative loss of a perfect absorber with that gap, a film's efficiency would be 20.2%. That is as uncertain as the absorption near the edge.", "The shift exceeds the gap that it corrects, so the strength of the absorption near the edge is uncertain. Where that absorption is strong, the index is uncertain too, even at long wavelengths. In a magnet one shift for all transitions is crude, and those within an ion's own shell, which colour many such crystals, are missing. If p, d or f levels of Sb form a band edge, spin–orbit coupling mixes them, which can brighten a weak or forbidden transition, though not one that parity forbids, and can shrink the spread between polarisations. r²SCAN misplaces the f levels of La, so the transitions from or to them are unreliable.", "The remaining notes are on the crystal's structure and ground state.", "The ground state's band edges weren't searched for again with spin–orbit coupling, so its gap with that may be too wide.", "Without a U, the gap in r²SCAN of a compound with moments on an open d shell can be several times too narrow."]}, "run_times": {"this_property": ["HSE06 single point (68 atoms, 4 k-points, spin-polarised): 3.7 min on 32 vCPUs (AMD EPYC).", "r²SCAN single point with independent-particle optics (68 atoms, 45 k-points, 798 bands, k·p interpolation between the k-points, spin-polarised): 19 min on 16 vCPUs (AMD EPYC).", "r²SCAN single point with independent-particle optics (68 atoms, 45 k-points, 1 k-point for the optics, 294 empty bands, spin-polarised): 26 min on 16 vCPUs (AMD EPYC).", "Together these used 14 vCPU-hours."]}}